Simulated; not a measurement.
{"formula": "La4Pd3Sn", "space_group": "Pmm2", "property": "electric field gradients and quadrupole couplings", "method": {"name": "r²SCAN", "program": "our DFT code", "known_error": "In our tests on 74 crystals, 83 quadrupole couplings of various elements lay typically 10% from the measured ones, and within 25% four times in five, though small ones can be far off."}, "notes": ["The gradients are for atoms at rest. Vzz is the tensor's principal value of largest size. A coupling is the size of eQVzz/h, for the isotope's tabulated quadrupole moment Q (Stone, IAEA, INDC(NDS)-0833, 2021). A site's number counts its element's sites in the structure's order.", "Spin–orbit coupling is left out, which can move the gradients at and beside Sn. In our tests it moved some heavy elements' by next to nothing, and Bi's in Bi₂Se₃ by over half."], "caution": "Some of these results are doubtful; see the notes after them.", "structure": {"cell": {"a": 4.215, "b": 4.647, "c": 11.208}, "sites": [["La", "1a", 0, 0, 0], ["La", "1b", 0, 0.5, 0.2943], ["La", "1c", 0.5, 0, 0.5106], ["La", "1d", 0.5, 0.5, 0.7669], ["Pd", "1a", 0, 0, 0.7241], ["Pd", "1b", 0, 0.5, 0.5607], ["Pd", "1c", 0.5, 0, 0.2352], ["Sn", "1d", 0.5, 0.5, 0.0679]], "relaxed_in": "r²SCAN", "starting_structure": "a calculated one from the Alexandria database"}, "values": {"sites": {"La1": {"Vzz_1e21_V_per_m2": 8.09, "asymmetry": 0.1, "Vzz_axis": "along c (towards a neighbouring Pd)", "isotope": "139La", "quadrupole_coupling_size_MHz": 40.3, "highest_NQR_line_MHz": 8.62}, "La2": {"Vzz_1e21_V_per_m2": 0.62, "asymmetry": 0.66, "Vzz_axis": "along a", "isotope": "139La", "quadrupole_coupling_size_MHz": 3.1, "highest_NQR_line_MHz": 0.634}, "La3": {"Vzz_1e21_V_per_m2": -4.85, "asymmetry": 0.27, "Vzz_axis": "along a", "isotope": "139La", "quadrupole_coupling_size_MHz": 24.2, "highest_NQR_line_MHz": 5.15}, "La4": {"Vzz_1e21_V_per_m2": 1.07, "asymmetry": 0.49, "Vzz_axis": "along c (towards a neighbouring Sn)", "isotope": "139La", "quadrupole_coupling_size_MHz": 5.33, "highest_NQR_line_MHz": 1.11}, "Pd1": {"Vzz_1e21_V_per_m2": 4.93, "asymmetry": 0.96, "isotope": "105Pd", "quadrupole_coupling_size_MHz": 78.6, "highest_NQR_line_MHz": 20.9}, "Pd2": {"Vzz_1e21_V_per_m2": -8.43, "asymmetry": 0.03, "isotope": "105Pd", "quadrupole_coupling_size_MHz": 135, "highest_NQR_line_MHz": 40.3}, "Pd3": {"Vzz_1e21_V_per_m2": 7.7, "asymmetry": 0.02, "isotope": "105Pd", "quadrupole_coupling_size_MHz": 123, "highest_NQR_line_MHz": 36.8}, "Sn": {"Vzz_1e21_V_per_m2": -5.43, "asymmetry": 0.14}}}, "ground_state": {"method": "r²SCAN", "program": "our DFT code", "energy_above_hull_meV_per_atom": 54, "magnetic_order": "none"}, "notes_on_the_results": {"notes": ["At La2, a coarser mesh of k-points changes the gradient by 13%.", "The gradient at Pd1, Pd2 and Pd3 is what is left of large parts that cancel. In our repeats of gradients over 0.3 × 10²¹ V/m² that passed our other checks, our DFT code's and VASP's sizes differed by over a quarter at 3 of 36 sites of Pd and 12 of 55 of Pt.", "At Pd1, Pd2, Pd3 and Sn, a coarser mesh of k-points may change the gradient by up to a quarter, or by 0.04 × 10²¹ V/m² where it is small.", "Where the asymmetry is near 1, Vzz's sign and axis say little."]}, "run_times": {"this_property": ["Our DFT code, r²SCAN single point with electric field gradients, 2 runs (8 atoms): 25 s (880 k-points) and 46 s (1,820 k-points) on 16 vCPUs (AMD EPYC)."]}}